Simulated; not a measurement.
{"formula": "Cs2BaV3F12", "space_group": "C2/m", "property": "relaxed structure and formation energy", "method": {"name": "r²SCAN+U (U = 1 eV on V)", "program": "dft", "known_error": "On oxides and halides with a U in our tests, it missed measured formation enthalpies by 0.03 eV per atom and volumes by 1% on average. Its competing phases and elements may have used any of our builds. Put on one zero, their energies agreed within 0.13 meV per atom in nine of ten, but about one magnetic run in fifty ended in another state."}, "notes": ["A learned potential took the relaxation's first steps, and DFT finished it. No distortion of lower symmetry was looked for, except any that an order of spins or orbitals brings, so the crystal may be unstable against one.", "The hull is built from a list of measured and predicted phases of these elements, in the same method. Most of those were relaxed by a learned potential and then loosely by DFT, which in a few left the potential's cell as it was.", "The energies of the metals with a U, and of O₂, F₂ and Cl₂, each have a shift that is fitted to measured formation enthalpies.", "In our tests on fluorides of Cr and Co, the method favoured the metal's higher valence by about 0.2 eV per metal atom, which bears on the energy above the hull.", "The states at the Fermi level are averaged over about 0.1 eV.", "A label such as V1 counts that element's sites, in the structure's order.", "The formation energy is relative to bcc Cs, bcc Ba, V's fitted energy and F₂'s fitted energy.", "Our list of phases has no other structure of this formula, so none was compared.", "r²SCAN+U can choose the wrong magnetic order, or give one to a crystal that really has none.", "With a U, an order of the d orbitals can distort a crystal far more than it really does."], "caution": "Some of these results are doubtful; see the notes after them.", "values": {"formation_energy_eV_per_atom": -3.36, "energy_above_hull_meV_per_atom": 12, "band_gap_eV": 0.0, "states_at_fermi_level_per_eV_per_atom": 0.19, "unenhanced_sommerfeld_coefficient_mJ_per_K2_per_mol_of_atoms": 0.44, "density_g_per_cm3": 4.27, "volume_Å3_per_atom": 16.94, "magnetic_order": "ferromagnetic", "kind_of_order_is_decided_in_this_method": false, "net_moment_μB_per_formula_unit": 7.0, "dimensions_of_bonding": 3, "is_polar": false, "nearest_neighbours_Å": {"V–F": 1.88, "Ba–F": 2.62, "Cs–F": 2.89}, "neighbours": {"Cs": "11 F at 2.89 to 3.62 Å [2 more F at 3.79 Å]", "Ba": "10 F (4 at 2.62, 2 at 2.72 and 4 at 3.04 Å)", "V1": "6 F (2 at 1.88 and 4 at 1.97 Å) [VF₆ octahedron, angles 86 to 94°]", "V2": "6 F (2 at 1.97, 2 at 1.99 and 2 at 2.06 Å) [VF₆ octahedron, angles 85 to 95°]", "F1": "1 V at 1.88 Å, 1 Ba at 2.72 Å and 1 Cs at 2.89 Å", "F2": "2 V at 1.99 Å (145° apart) and 2 Cs at 3.29 and 3.57 Å", "F3": "2 V at 1.97 and 2.06 Å (141° apart), 1 Ba at 3.04 Å and 2 Cs at 3.35 and 3.62 Å", "F4": "1 V at 1.97 Å, 1 Ba at 2.62 Å and 2 Cs at 3.03 and 3.19 Å"}, "shortest_distances_of_other_pairs_Å": {"Ba–V": 3.66, "V–V": 3.78}, "lowest_mixture_of_other_formulas": [{"formula": "CsV2F6", "space_group": "Fd-3m", "share_of_atoms": 0.5, "formation_energy_eV_per_atom": -3.189, "structure_is_from": "our own calculations"}, {"formula": "Cs2VF5", "space_group": "P4/mmm", "share_of_atoms": 0.222, "formation_energy_eV_per_atom": -3.203, "structure_is_by_analogy": true}, {"formula": "BaVF5", "space_group": "P2_12_12_1", "share_of_atoms": 0.194, "formation_energy_eV_per_atom": -3.684, "structure_is_by_analogy": true}, {"formula": "BaF2", "space_group": "Fm-3m", "share_of_atoms": 0.083, "formation_energy_eV_per_atom": -4.197, "structure_is_from": "the Materials Project"}], "energy_above_that_mixture_meV_per_atom": 12}, "structure": {"cell": {"a": 13.165, "b": 7.563, "c": 7.318, "beta": 123.15}, "sites": [["Cs", "4i", 0.3734, 0, 0.1637], ["Ba", "2a", 0, 0, 0], ["V", "2c", 0, 0, 0.5], ["V", "4f", 0.25, 0.25, 0.5], ["F", "4i", 0.1233, 0, 0.7996], ["F", "4i", 0.3031, 0, 0.5311], ["F", "8j", 0.0807, 0.1817, 0.4289], ["F", "8j", 0.1768, 0.231, 0.1824]], "relaxed_in": "r²SCAN+U (U = 1 eV on V)", "before_relaxation": {"source": "a calculated one from the Alexandria database", "space_group": "R-3m", "cell": {"a": 7.78, "c": 18.698}, "sites": [["Cs", "6c", 0, 0, 0.3855], ["Ba", "3a", 0, 0, 0], ["V", "9d", 0.5, 0, 0.5], ["F", "18h", 0.1258, 0.8742, 0.1553], ["F", "18h", 0.1553, 0.8447, 0.7275]]}}, "notes_on_the_results": {"notes": ["The crystal's relaxation moved far from the starting structure.", "The crystal's relaxation began in space group R-3m with 18 atoms in the primitive cell, and didn't keep that symmetry.", "Through its 10 F, Ba shares faces with 2 V, and edges with 4 V. Through its 6 F, V1 shares faces with 2 Ba, and corners with 4 V (V–F–V 141°). Through its 6 F, V2 shares edges with 2 Ba, and corners with 4 V (V–F–V 141 to 145°). That count leaves out Cs.", "The magnetic order is undecided, since the lowest states are too close to rank with confidence.", "Occupations of the d shells' natural orbitals, out of 1 for each spin, with U = 1 eV on V: V2, majority 0.99 × 2, 0.56, 0.17, 0.13 and minority 0.15, 0.12, 0.06, 0.05, 0.04; V1, majority 0.99 × 2, 0.22, 0.18, 0.14 and minority 0.19, 0.16, 0.09, 0.08, 0.06.", "The electrons with a U may settle in several states, and this is the lowest that a search found in this cell. The orbitals with a U have less symmetry than the starting structure, and the atoms were free to follow.", "Any gap is under 0.05 eV. Its Fermi level lies about 0.3 eV above a gap of about 0.5 eV, with 1 electron between them for every 18 atoms, and about 0.3 eV below a gap of about 1.2 eV, with 2 holes between them for every 18 atoms.", "The crystal comes out as a metal with its U, which suits insulators: a U favours moments, and an order of charges or orbitals that would open a gap can be missed."]}, "run_times": {"relaxation_and_ground_state": ["The learned potential PET-OMat, first guess at the structure, which DFT may not use (18 atoms): 8 s on 4 vCPUs (Intel Xeon).", "r²SCAN+U single point, 10 runs (18 atoms): from 10 s (16 k-points, spin-polarised, light settings) to 39 s (98 k-points, spin-polarised, light settings) on 4 vCPUs (Intel Xeon), summing to 3.0 min.", "r²SCAN+U single point, 30 runs (spin-polarised): from 9 s (18 atoms, 128 k-points, light settings) to 80 s (72 atoms, 64 k-points, light settings) on 16 vCPUs, summing to 16 min.", "r²SCAN+U search for the lowest filling of the orbitals, 3 runs (18 atoms, 2×2×2 k-mesh, spin-polarised, light settings): 22 to 75 s each on 4 vCPUs (Intel Xeon), summing to 2.5 min.", "r²SCAN+U relaxation, 8 runs (spin-polarised): from 15 s (18 atoms, 5×5×5 k-mesh, 6 steps) to 2.8 min (18 atoms, 5×5×5 k-mesh, 15 steps) on 16 vCPUs (Intel Xeon), summing to 12 min.", "r²SCAN+U single point with band energies, 2 runs (18 atoms, 400 k-points, spin-polarised): 46 s (bands at 32 k-points) and 70 s (bands at 239 k-points) on 16 vCPUs (Intel Xeon).", "Together these used 8.3 vCPU-hours."]}}